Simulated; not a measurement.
{"formula": "SrY5Te6", "space_group": "C2/m", "property": "plasma frequency and Fermi velocity", "method": {"name": "r²SCAN+rVV10", "program": "The DFT code and BoltzTraP2 26.3.1", "known_error": "In our tests on 28 metals, its plasma frequencies missed the measured ones by 13% in the median and were mostly too high, most of all in the magnets Fe and FeSn, at 1.7 and 2.6 times the measured."}, "notes": ["BoltzTraP2 interpolated the bands from 4069 irreducible k-points. The sums over the Fermi surface are at 300 K, without spin–orbit coupling. The plasma frequency is Drude's, unscreened. All electrons are taken to have one mean free path λ, which isn't calculated. Correlations that make electrons heavier are left out."], "values": {"plasma_frequency_eV": 3.86, "rms_fermi_velocity_1e5_m_per_s": 5.92, "resistivity_times_mean_free_path_1e-16_ohm_m2": 20.8, "lowest_plasma_frequency_eV": 3.37, "highest_plasma_frequency_eV": 4.34, "resistivity_times_mean_free_path_along_best_axis_1e-16_ohm_m2": 17.0, "resistivity_times_mean_free_path_along_worst_axis_1e-16_ohm_m2": 26.0}, "structure": {"cell": {"a": 7.596, "b": 13.184, "c": 7.607, "beta": 109.57}, "sites": [["Sr", "2a", 0, 0, 0], ["Y", "2d", 0, 0.5, 0.5], ["Y", "4g", 0, 0.3334, 0], ["Y", "4h", 0, 0.1577, 0.5], ["Te", "4i", 0.2602, 0, 0.751], ["Te", "8j", 0.2423, 0.328, 0.7416]], "relaxed_in": "r²SCAN+rVV10", "starting_structure": "a calculated one from the Alexandria database"}, "ground_state": {"method": "r²SCAN+rVV10", "program": "dft", "energy_above_hull_meV_per_atom": 47, "magnetic_order": "none"}, "notes_on_the_results": {"notes": ["The plasma frequency is 4.34 eV at 2° from [101], 3.82 along b and 3.37 at 2° from [10−1], with a root mean square of 3.86. On their own k-mesh, these sums have 0.49 states per eV and atom at the Fermi level.", "The resistivity times λ is 17.0 × 10⁻¹⁶ Ω m² along [101], 21.4 along b and 26.0 along [10−1], with a harmonic mean of 20.8."]}, "run_times": {"this_property": ["r²SCAN+rVV10 single point with band energies, 11 runs (12 atoms, 135 k-points): from 19 s (bands at 68 k-points) to 79 s (bands at 1,356 k-points) on 16 vCPUs, summing to 7.8 min.", "BoltzTraP2, band interpolation and Boltzmann transport, 4 runs (12 atoms, 6 bands): from 4 s (68 irreducible k-points) to 9 s (1,241 irreducible k-points) on 4 vCPUs (Intel Xeon), summing to 22 s.", "BoltzTraP2, band interpolation and Boltzmann transport (12 atoms, 6 bands, 4,069 irreducible k-points): 38 s on 32 vCPUs (Intel Xeon).", "Together these used 2.4 vCPU-hours."]}}